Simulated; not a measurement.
{"formula": "SbF3", "space_group": "Ama2", "property": "the cohesive energy", "method": {"name": "diffusion Monte Carlo on cohesion, starting from the crystal as relaxed in r²SCAN+rVV10", "program": "QMCPACK 4.4.0; Quantum ESPRESSO 7.5", "as_run": ["QMCPACK calculated the energy by diffusion Monte Carlo, with the nodes of LDA's orbitals, for the structure that r²SCAN+rVV10 relaxed, and moved no atom."], "by_quantity": ["cohesive energy: diffusion Monte Carlo"], "in_general": "Fixed-node diffusion Monte Carlo on LDA's orbitals with ccECP pseudopotentials, extrapolated from two supercells and two time steps, without vibrations or spin–orbit coupling. In our tests this set-up missed twelve simple crystals' measurements without zero-point energy (Goldzak et al., 2022) by 0.05 eV per atom on average and 0.12 at most. r²SCAN's average was 0.06. This set-up missed some compounds of Ti or later groups' metals by up to 0.8. Quantum ESPRESSO gives the crystal's orbitals and size corrections, and QMCPACK its energy. The free atoms are QMCPACK's on PySCF's orbitals, or PySCF's alone for H, Li, Be, Na and Mg. Our own scripts extrapolate the energies.", "caveats": ["The error is that of the walks' statistics and of the extrapolation from two supercells to an endless crystal, with an allowance for the fixed nodes and the pseudopotentials. That allowance, 0.06 eV per atom, mostly cancels between two forms of one formula. But a run scatters by about 0.02, or about its statistical error where that is larger, and such scatter doesn't cancel."]}, "notes": ["QMCPACK calculated the energy by diffusion Monte Carlo, with the nodes of LDA's orbitals, for the structure that r²SCAN+rVV10 relaxed, and moved no atom.", "The error is that of the walks' statistics and of the extrapolation from two supercells to an endless crystal, with an allowance for the fixed nodes and the pseudopotentials. That allowance, 0.06 eV per atom, mostly cancels between two forms of one formula. But a run scatters by about 0.02, or about its statistical error where that is larger, and such scatter doesn't cancel. The statistical error is a chosen aim, which longer walks would lower."], "values": {"cohesive_energy_by_diffusion_Monte_Carlo_in_eV_per_atom": 3.8, "correction_by_diffusion_Monte_Carlo_to_the_cohesive_energy_in_eV_per_atom": -0.07}, "structure": {"cell": {"a": 7.207, "b": 7.296, "c": 4.722}, "sites": [["Sb", "4b", 0.25, 0.2061, 0], ["F", "4b", 0.25, 0.4616, 0.1397], ["F", "8c", 0.0715, 0.2945, 0.7154]], "relaxed_in": "r²SCAN+rVV10", "starting_structure": "a measured one from the Crystallography Open Database"}, "notes_on_the_results": {"notes": ["Cohesive energy by diffusion Monte Carlo: 3.80 ± 0.09 eV per atom, from free atoms with the same pseudopotentials, without zero-point motion.", "r²SCAN+rVV10 itself gives 3.87 eV per atom, so the correction by diffusion Monte Carlo is −0.07 ± 0.09.", "The walks were in supercells of 8 and 40 atoms at a time step of 0.025 Ha⁻¹, and in the smaller at 0.05 too. Their cohesive energies were first corrected in LDA, by +0.019 and −0.005 eV per atom for their k-points, and by −0.764 and −0.153 for their size, after Kwee, Zhang and Krakauer (2008). The extrapolation to an endless crystal then changes the larger's by +0.056, and that to no time step by −0.062. The walks' statistics alone give an error of 0.017."], "on_the_method": {"uncertainty_of_the_calculation": {"cohesive energy": "0.09 eV per atom"}}}, "run_times": {"this_calculation": ["Quantum ESPRESSO, LDA ground states without and with the KZK finite-size correction (8 atoms, 144 k-points, 480 Ry cutoff): 4.0 min on 16 vCPUs (Intel Xeon)."]}}